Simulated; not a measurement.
{"series": "Ions by the loss of NH2 from SiFₙ(NH2)2, in the gas", "what_changes": "the number of F ligands, n", "about": "These values are gathered from the members' own records, and the series may have further members that aren't given here. A pair of members is compared in the methods that have both. The methods disagree on it if two put it in opposite orders, each by more than any stated margin, and it's otherwise too close to tell if one is within that margin. Signs are counted likewise. A percentage is null where the mean size is within the margin. Agreement between methods doesn't show that they're right.", "quantities": [{"quantity": "the threshold at 0 K of dissociative attachment, with the electron on what is lost, in eV", "methods_and_checks": ["A threshold is the least energy that an electron has to bring for the parts at rest, with no barrier or resonance calculated, and a negative one means that the step gives out energy. Single points in PySCF, in a triple-zeta basis with diffuse functions (quadruple zeta for CCSD(T)), on ωB97X-D3(BJ) structures, with a shared spin–orbit shift and, unless the value is vertical, zero-point energy. A member may never have been made. Each ion has the lowest form that any start reached. Other isomers weren't searched for, and may lie lower. Thresholds of attachment aren't checked against measurements."], "members": [{"member": "e⁻ + Si(NH2)2 → Si(NH2) + NH2⁻", "ωB97M-V": 3.67, "PBE0-D3(BJ)": 3.59, "r²SCAN-D4": 3.52, "B2GP-PLYP-D3(BJ)": 3.58, "CCSD(T)": 3.53}, {"member": "e⁻ + SiF(NH2)2 → SiF(NH2) + NH2⁻", "ωB97M-V": 1.67, "PBE0-D3(BJ)": 2.04, "r²SCAN-D4": 2.09, "B2GP-PLYP-D3(BJ)": 1.86, "CCSD(T)": 1.74}, {"member": "e⁻ + SiF2(NH2)2 → SiF2(NH2) + NH2⁻", "ωB97M-V": 4.43, "PBE0-D3(BJ)": 4.29, "r²SCAN-D4": 4.19, "B2GP-PLYP-D3(BJ)": 4.33, "CCSD(T)": 4.34}], "agreement": {"margin": 0.05, "all methods": {"on_each_member's_sign": {"agree": 3, "disagree": 0}, "on_each_pair's_order": {"agree": 3, "disagree": 0}}, "PBE0-D3(BJ) against ωB97M-V": {"on_each_member's_sign": {"agree": 3, "disagree": 0}, "on_each_pair's_order": {"agree": 3, "disagree": 0}, "mean_difference": 0.05, "mean_absolute_difference_as_percent_of_the_mean_size": 6.0, "mean_absolute_difference_in_changes_between_members_as_percent_of_their_mean_size": 18.5}, "r²SCAN-D4 against ωB97M-V": {"on_each_member's_sign": {"agree": 3, "disagree": 0}, "on_each_pair's_order": {"agree": 3, "disagree": 0}, "mean_difference": 0.01, "mean_absolute_difference_as_percent_of_the_mean_size": 8.3, "mean_absolute_difference_in_changes_between_members_as_percent_of_their_mean_size": 23.9}, "B2GP-PLYP-D3(BJ) against ωB97M-V": {"on_each_member's_sign": {"agree": 3, "disagree": 0}, "on_each_pair's_order": {"agree": 3, "disagree": 0}, "mean_difference": 0.0, "mean_absolute_difference_as_percent_of_the_mean_size": 3.9, "mean_absolute_difference_in_changes_between_members_as_percent_of_their_mean_size": 10.5}, "CCSD(T) against ωB97M-V": {"on_each_member's_sign": {"agree": 3, "disagree": 0}, "on_each_pair's_order": {"agree": 3, "disagree": 0}, "mean_difference": -0.0533, "mean_absolute_difference_as_percent_of_the_mean_size": 3.1, "mean_absolute_difference_in_changes_between_members_as_percent_of_their_mean_size": 7.6}}}, {"quantity": "the threshold at 0 K of dissociative ionisation, in eV", "methods_and_checks": ["A threshold is the least energy that an electron has to bring for the parts at rest, with no barrier or resonance calculated, and a negative one means that the step gives out energy. Single points in PySCF, in a triple-zeta basis with diffuse functions (quadruple zeta for CCSD(T)), on ωB97X-D3(BJ) structures, with a shared spin–orbit shift and, unless the value is vertical, zero-point energy. A member may never have been made. Each ion has the lowest form that any start reached. Other isomers weren't searched for, and may lie lower. The check that follows covers only the members that are marked as within it. On 16 measured thresholds of dissociative ionisation (of halomethanes, three hydrides and three carbonyls), ωB97M-V is off by a mean of 0.25 eV (2.1%), which passes the limit of 3% that was set beforehand, as do its trends."], "members": [{"member": "e⁻ + Si(NH2)2 → Si(NH2)⁺ + NH2 + 2 e⁻", "ωB97M-V": 10.97, "PBE0-D3(BJ)": 11.1, "r²SCAN-D4": 11.08, "B2GP-PLYP-D3(BJ)": 11.01, "CCSD(T)": 11.08}, {"member": "e⁻ + SiF(NH2)2 → SiF(NH2)⁺ + NH2 + 2 e⁻", "ωB97M-V": 11.71, "PBE0-D3(BJ)": 11.76, "r²SCAN-D4": 11.67, "B2GP-PLYP-D3(BJ)": 11.72, "CCSD(T)": 11.81}, {"member": "e⁻ + SiF2(NH2)2 → SiF2(NH2)⁺ + NH2 + 2 e⁻", "ωB97M-V": 12.53, "PBE0-D3(BJ)": 12.49, "r²SCAN-D4": 12.4, "B2GP-PLYP-D3(BJ)": 12.5, "CCSD(T)": 12.58}], "agreement": {"margin": 0.05, "all methods": {"on_each_member's_sign": {"agree": 3, "disagree": 0}, "on_each_pair's_order": {"agree": 3, "disagree": 0}}, "PBE0-D3(BJ) against ωB97M-V": {"on_each_member's_sign": {"agree": 3, "disagree": 0}, "on_each_pair's_order": {"agree": 3, "disagree": 0}, "mean_difference": 0.0467, "mean_absolute_difference_as_percent_of_the_mean_size": 0.6, "mean_absolute_difference_in_changes_between_members_as_percent_of_their_mean_size": 10.9}, "r²SCAN-D4 against ωB97M-V": {"on_each_member's_sign": {"agree": 3, "disagree": 0}, "on_each_pair's_order": {"agree": 3, "disagree": 0}, "mean_difference": -0.02, "mean_absolute_difference_as_percent_of_the_mean_size": 0.8, "mean_absolute_difference_in_changes_between_members_as_percent_of_their_mean_size": 15.4}, "B2GP-PLYP-D3(BJ) against ωB97M-V": {"on_each_member's_sign": {"agree": 3, "disagree": 0}, "on_each_pair's_order": {"agree": 3, "disagree": 0}, "mean_difference": 0.00667, "mean_absolute_difference_as_percent_of_the_mean_size": 0.2, "mean_absolute_difference_in_changes_between_members_as_percent_of_their_mean_size": 4.5}, "CCSD(T) against ωB97M-V": {"on_each_member's_sign": {"agree": 3, "disagree": 0}, "on_each_pair's_order": {"agree": 3, "disagree": 0}, "mean_difference": 0.0867, "mean_absolute_difference_as_percent_of_the_mean_size": 0.7, "mean_absolute_difference_in_changes_between_members_as_percent_of_their_mean_size": 3.8}}}, {"quantity": "the threshold at 0 K of dissociative attachment, with the electron on what remains, in eV", "methods_and_checks": ["A threshold is the least energy that an electron has to bring for the parts at rest, with no barrier or resonance calculated, and a negative one means that the step gives out energy. Single points in PySCF, in a triple-zeta basis with diffuse functions (quadruple zeta for CCSD(T)), on ωB97X-D3(BJ) structures, with a shared spin–orbit shift and, unless the value is vertical, zero-point energy. A member may never have been made. Each ion has the lowest form that any start reached. Other isomers weren't searched for, and may lie lower. Thresholds of attachment aren't checked against measurements."], "members": [{"member": "e⁻ + Si(NH2)2 → Si(NH2)⁻ + NH2", "note": "The singlet of Si(NH2)⁻ lies too close to its triplet to be sure of its spin.", "ωB97M-V": 4.41, "PBE0-D3(BJ)": 4.03, "r²SCAN-D4": 3.89, "B2GP-PLYP-D3(BJ)": 4.27, "CCSD(T)": 4.22}, {"member": "e⁻ + SiF(NH2)2 → SiF(NH2)⁻ + NH2", "ωB97M-V": 2.74, "PBE0-D3(BJ)": 2.75, "r²SCAN-D4": 2.76, "B2GP-PLYP-D3(BJ)": 2.85, "CCSD(T)": 2.79}, {"member": "e⁻ + SiF2(NH2)2 → SiF2(NH2)⁻ + NH2", "ωB97M-V": 3.28, "PBE0-D3(BJ)": 3.26, "r²SCAN-D4": 3.26, "B2GP-PLYP-D3(BJ)": 3.36, "CCSD(T)": 3.35}], "agreement": {"margin": 0.05, "all methods": {"on_each_member's_sign": {"agree": 3, "disagree": 0}, "on_each_pair's_order": {"agree": 3, "disagree": 0}}, "PBE0-D3(BJ) against ωB97M-V": {"on_each_member's_sign": {"agree": 3, "disagree": 0}, "on_each_pair's_order": {"agree": 3, "disagree": 0}, "mean_difference": -0.13, "mean_absolute_difference_as_percent_of_the_mean_size": 3.9, "mean_absolute_difference_in_changes_between_members_as_percent_of_their_mean_size": 23.4}, "r²SCAN-D4 against ωB97M-V": {"on_each_member's_sign": {"agree": 3, "disagree": 0}, "on_each_pair's_order": {"agree": 3, "disagree": 0}, "mean_difference": -0.173, "mean_absolute_difference_as_percent_of_the_mean_size": 5.4, "mean_absolute_difference_in_changes_between_members_as_percent_of_their_mean_size": 32.3}, "B2GP-PLYP-D3(BJ) against ωB97M-V": {"on_each_member's_sign": {"agree": 3, "disagree": 0}, "on_each_pair's_order": {"agree": 3, "disagree": 0}, "mean_difference": 0.0167, "mean_absolute_difference_as_percent_of_the_mean_size": 3.2, "mean_absolute_difference_in_changes_between_members_as_percent_of_their_mean_size": 15.0}, "CCSD(T) against ωB97M-V": {"on_each_member's_sign": {"agree": 3, "disagree": 0}, "on_each_pair's_order": {"agree": 3, "disagree": 0}, "mean_difference": -0.0233, "mean_absolute_difference_as_percent_of_the_mean_size": 3.0, "mean_absolute_difference_in_changes_between_members_as_percent_of_their_mean_size": 15.6}}}]}